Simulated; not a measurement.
{"material": "amorphous La₅₇Ti₄₃ oxide", "nominal_atomic_percent": {"La": 20.99, "O": 63.17, "Ti": 15.84}, "how_its_cells_were_made": "The learned potential PET-MAD-S 1.6 cooled 6 melts of about 101 atoms (starting temperature 3600 to 4100 K) at 79 to 91 K/ps, with its pressure corrected to DFT's, to 45% of their starting temperature, and then to 300 K in a few ps. VASP, in r²SCAN+rVV10 without spin, then relaxed each glass's atoms and volume at 0 K. Springs kept the hot anions from pairing. So fast a quench leaves more disorder than a real glass has, and the composition may really crystallise or unmix.", "cell": "Number 3 of 6. One cell's values scatter about the glass's.", "atoms_in_the_cell": {"La": 22, "O": 65, "Ti": 16}, "structure": {"method": "A learned potential's quench, last relaxed in r²SCAN+rVV10 by our DFT code.", "cubic_cell_side_angstrom": 11.408, "positions_angstrom": {"La": [[10.76, 3.6, 8.91], [4.78, 5.85, 6.05], [0.82, 6.44, 5.93], [6.84, 9.83, 7.64], [4.77, 4.04, 0.31], [7.73, 2.11, 10.58], [3.0, 3.09, 8.82], [6.76, 4.19, 3.16], [3.78, 9.21, 4.98], [1.01, 11.15, 3.45], [6.78, 10.74, 2.39], [1.18, 2.68, 1.0], [2.71, 8.35, 8.7], [0.62, 0.03, 9.98], [6.22, 1.45, 5.6], [4.62, 11.34, 10.42], [8.54, 4.55, 6.37], [2.52, 5.97, 2.74], [10.54, 7.68, 1.35], [10.0, 7.69, 8.93], [5.86, 7.55, 10.55], [2.93, 2.9, 4.71]], "O": [[3.37, 1.89, 0.3], [4.32, 8.01, 1.13], [1.59, 7.31, 1.04], [1.28, 2.97, 7.03], [9.9, 9.7, 11.18], [8.08, 2.52, 4.4], [9.85, 0.38, 3.13], [2.54, 5.09, 5.08], [7.14, 3.71, 0.92], [5.56, 0.65, 0.98], [11.34, 0.63, 0.81], [1.06, 4.14, 2.84], [9.34, 9.46, 2.58], [1.31, 9.12, 4.91], [4.21, 7.28, 3.92], [0.31, 8.4, 7.37], [4.53, 4.65, 8.09], [7.75, 3.37, 8.26], [0.54, 9.65, 1.61], [7.76, 0.58, 7.18], [6.66, 5.29, 10.29], [10.3, 5.68, 7.47], [6.76, 9.44, 0.38], [6.83, 6.57, 1.25], [4.81, 5.43, 2.3], [0.91, 2.24, 10.04], [10.16, 3.0, 2.31], [1.34, 4.87, 9.41], [9.22, 6.73, 10.98], [6.45, 8.55, 3.28], [0.17, 1.92, 4.51], [4.66, 2.96, 2.5], [2.98, 9.91, 2.61], [2.43, 4.75, 0.53], [0.2, 0.16, 7.6], [8.89, 8.46, 5.25], [0.09, 6.51, 3.49], [10.19, 4.26, 4.67], [8.42, 0.17, 0.68], [9.72, 1.2, 9.42], [2.42, 10.02, 7.12], [2.38, 1.46, 2.76], [2.98, 0.64, 8.83], [7.19, 6.05, 4.64], [4.89, 9.24, 9.14], [9.42, 5.51, 1.89], [3.51, 6.59, 10.14], [2.98, 7.33, 6.65], [3.97, 2.05, 6.73], [5.98, 8.23, 6.03], [10.66, 10.77, 5.42], [5.49, 2.77, 9.82], [4.9, 10.95, 6.54], [7.73, 8.59, 9.5], [2.04, 0.59, 5.61], [6.85, 5.73, 7.48], [9.31, 4.0, 10.75], [6.99, 11.26, 9.74], [10.07, 2.17, 6.84], [2.54, 10.01, 10.97], [5.02, 0.5, 3.64], [7.67, 10.82, 4.65], [0.72, 7.46, 10.02], [5.42, 3.69, 5.07], [9.39, 10.07, 8.16]], "Ti": [[9.27, 10.11, 4.38], [9.83, 2.18, 3.81], [6.3, 4.44, 8.7], [8.01, 10.04, 10.67], [5.42, 7.21, 2.29], [10.77, 4.83, 3.09], [8.36, 5.26, 0.29], [0.68, 9.89, 6.45], [9.47, 0.44, 7.79], [7.23, 7.84, 4.78], [1.88, 6.08, 10.68], [2.29, 9.1, 1.14], [4.17, 1.32, 2.09], [10.01, 10.92, 1.29], [0.35, 1.62, 6.33], [3.33, 0.36, 7.03]]}}, "density": {"method": "The volume that VASP's r²SCAN+rVV10 gave after the learned potential's quench.", "known_error": "It was 4% from the measured density (root mean square) in 45 oxide glasses and dense films.", "g_per_cm3": 5.44}, "thermal_conductivity": {"method": "Calculated by the harmonic theory of Allen and Feldman, in r²SCAN+rVV10 without spin, by our plane-wave PAW DFT code. That relaxed the cell's atoms again at its volume, to 0.003 eV/Å, and found its force constants by perturbation theory, at 500 eV and Γ. They were interpolated to 4×4×4 wavevectors, with the long-ranged forces of the Born charges. A mode's diffusivity sums its couplings to the others by the heat flux, and we gave that sum's delta function a Gaussian's standard deviation of 0.94 meV, which is four spacings of the lower half of the modes. The modes have Bose–Einstein statistics, and the structure is frozen at every temperature. Anharmonicity, the long free paths of sound waves, any electrons' heat and a film's interfaces are left out.", "known_error": "It usually reads low, and it failed its check on films. For about 55 bulk oxide glasses at room temperature, it gave a median 0.8 of the measured value, and 0.65 to 1.1 for eight in ten. About a quarter of those were measured as diffusivities, which we multiplied by our own heat capacities. For 19 oxide and nitride films the median was 0.8 too, but that range was 0.5 to 1.6, and it predicted the changes between one laboratory's films no better than assuming none. In–Zn and In–Ga–Zn oxides read 0.45 to 0.75, and no oxide of Hf or Zr could be checked. Other temperatures are nearly unchecked, and the cold values can be much lower still, as Si₃N₄'s was at 100 K.", "cautions": ["Some of these results are doubtful; see the notes after them."], "at_300_k_w_per_m_k": 0.788, "along_x_y_and_z_at_300_k_w_per_m_k": [0.785, 0.783, 0.796], "by_temperature_w_per_m_k": {"100 K": 0.41, "150 K": 0.558, "200 K": 0.663, "250 K": 0.737, "300 K": 0.788, "400 K": 0.851, "500 K": 0.886, "600 K": 0.907}, "notes_on_the_results": {"cautions": ["In this cell, some interpolated modes away from Γ are imaginary, and are left out."]}}, "dielectric_response": {"method": "Perturbation theory in r²SCAN+rVV10 by our DFT code, on a shifted 2×2×2 mesh, with the ions' part from the harmonic modes at Γ. One soft mode can dominate that part in a cell.", "known_error": "These weren't themselves checked against measurements. In 356 oxide cells both constants were a median 2% above those of a method in VASP, whose static constant erred by about 25% against measured oxides. That one was 1.6 to 1.8 times too high for five of nine films with much La or Zr, and only 0.4 to 0.6 of the four highest measured constants, those of Nb₂O₅, SrTa₂O₆, LaLuO₃ and a bismuth borate.", "electronic_dielectric_constant": 4.48, "static_dielectric_constant": 33.2, "mean_born_charges_e": {"La": 4.25, "O": -2.51, "Ti": 4.37}}, "run_times": ["r²SCAN+rVV10 relaxation, perturbation theory with a field and Allen–Feldman sums in our DFT code (103 atoms): 637 s on 16 vCPUs (AMD EPYC)."]}